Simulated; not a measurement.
{"formula": "Sc6GaTe3S2", "space_group": "C2/m", "property": "plasma frequency and Fermi velocity", "method": {"name": "r²SCAN", "program": "The DFT code and BoltzTraP2 26.3.1", "known_error": "In our tests on 28 metals, its plasma frequencies missed the measured ones by 13% in the median and were mostly too high, most of all in the magnets Fe and FeSn, at 1.7 and 2.6 times the measured."}, "notes": ["BoltzTraP2 interpolated the bands from 228 irreducible k-points. The sums over the Fermi surface are at 300 K, without spin–orbit coupling. The plasma frequency is Drude's, unscreened. All electrons are taken to have one mean free path λ, which isn't calculated. Correlations that make electrons heavier are left out."], "structure": {"cell": {"a": 6.794, "b": 11.751, "c": 7.005, "beta": 108.82}, "sites": [["Sc", "4i", 0.2642, 0, 0.7911], ["Sc", "8j", 0.2366, 0.1668, 0.2107], ["Ga", "2a", 0, 0, 0], ["Te", "2d", 0, 0.5, 0.5], ["Te", "4h", 0, 0.1661, 0.5], ["S", "4g", 0, 0.3333, 0]], "relaxed_in": "r²SCAN", "starting_structure": "a calculated one from the Alexandria database"}, "values": {"plasma_frequency_eV": 3.36, "rms_fermi_velocity_1e5_m_per_s": 4.49, "resistivity_times_mean_free_path_1e-16_ohm_m2": 20.0, "lowest_plasma_frequency_eV": 2.02, "highest_plasma_frequency_eV": 3.91, "resistivity_times_mean_free_path_along_best_axis_1e-16_ohm_m2": 14.6, "resistivity_times_mean_free_path_along_worst_axis_1e-16_ohm_m2": 54.8}, "ground_state": {"method": "r²SCAN", "program": "dft", "energy_above_hull_meV_per_atom": 44, "magnetic_order": "none"}, "notes_on_the_results": {"notes": ["The plasma frequency is 3.91 eV along b, 3.81 along a and 2.02 normal to the ab plane, with a root mean square of 3.36. On their own k-mesh, these sums have 0.47 states per eV and atom at the Fermi level.", "The resistivity times λ is 14.6 × 10⁻¹⁶ Ω m² along b, 15.9 along a and 54.8 normal to the ab plane, with a harmonic mean of 20.0."]}, "run_times": {"this_property": ["r²SCAN single point with band energies, 3 runs (12 atoms, 192 k-points): from 17 s (bands at 86 k-points) to 29 s (bands at 320 k-points) on 16 vCPUs (AMD EPYC), summing to 69 s.", "BoltzTraP2, band interpolation and Boltzmann transport, 2 runs (12 atoms): 3 s (5 bands, 86 irreducible k-points) and 3 s (6 bands, 228 irreducible k-points) on 4 vCPUs (Intel Xeon).", "Together these used 19 vCPU-minutes."]}}